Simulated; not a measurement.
{"formula": "ScZrAl4", "space_group": "F-43m", "property": "electron–phonon coupling and superconductivity", "method": {"name": "Harmonic phonons and their coupling to the electrons by linear response in r²SCAN, without spin–orbit coupling, and then the isotropic Eliashberg equations, with an assumed μ* of 0.13, the conventional value (arXiv:cond-mat/9604124), which we take at the phonons' root mean square energy", "program": "dft", "known_error": "In our tests on 39 superconductors it gave 0.3 to 5.5 times the measured transition temperature, and typically 1.3 times, on 20 its λ was typically 1.5 times the value inferred from experiment, and a few metals that hardly superconduct, or don't, got transitions of up to 12 K."}, "notes": ["The mesh of phonons stands for a supercell 13 Å wide. The electrons' smearing of 0.4 eV, with which the phonons were calculated, can hide a weak charge-density wave. For the sums over the Fermi surface, the phonons and their coupling were interpolated onto a much denser mesh.", "A transition temperature of zero means that none was found down to 0.1 K."], "values": {"electron_phonon_coupling_lambda": 0.11, "lambda_by_the_element_that_moves": {"Sc": 0.02, "Zr": 0.03, "Al": 0.06}, "three_lowest_branches_share_of_lambda_percent": 26, "most_strongly_coupled_share_of_the_zone_that_gives_half_of_lambda_percent": 41, "superconducting_temperature_K": 0.0, "superconducting_temperature_at_other_mu_star_K": {"0.10": 0, "0.16": 0}, "superconducting_temperature_anisotropic_K": 0.0, "sommerfeld_coefficient_with_phonon_enhancement_mJ_per_K2_per_mol_of_formula_units": 5.0, "states_of_both_spins_at_fermi_level_per_eV_per_atom": 0.32, "plasma_energy_eV": 2.8, "root_mean_square_fermi_speed_1e6_m_per_s": 0.41, "coupling_weighted_logarithmic_mean_phonon_energy_meV": 26, "coupling_weighted_root_mean_square_phonon_energy_meV": 28, "lambda_times_mean_square_phonon_energy_meV2": 89, "phonon_energy_below_which_half_of_lambda_lies_meV": 25, "highest_phonon_energy_meV": 60}, "structure": {"cell": {"a": 7.523}, "sites": [["Sc", "4a", 0, 0, 0], ["Zr", "4c", 0.25, 0.25, 0.25], ["Al", "16e", 0.6249, 0.6249, 0.6249]], "relaxed_in": "r²SCAN", "starting_structure": "a calculated one from the Alexandria database"}, "ground_state": {"method": "r²SCAN", "program": "dft", "energy_above_hull_meV_per_atom": 2, "magnetic_order": "none"}, "notes_on_the_results": {"notes": ["With an eighth of the points on the mesh for the Fermi surface, λ comes out within 1%. The full mesh's density of states is within 3% of the converged one. The phonons' own mesh wasn't refined. At q = (0.5, 0.5, 0.5) in the reciprocal axes of the cell that is given, where a distortion would double the primitive cell, the phonons are merely interpolated, so an instability there could be missed."]}, "run_times": {"this_property": ["r²SCAN single point, 2 runs (6 atoms): 4 s (5×5×5 k-mesh) and 14 s (1,024 k-points) on 4 vCPUs (Intel Xeon).", "r²SCAN relaxation (6 atoms, 7×7×7 k-mesh, 2 steps): 13 s on 4 vCPUs (Intel Xeon).", "r²SCAN DFPT electron–phonon coupling with its ground state, Boltzmann resistivity and Eliashberg equations (6 atoms, 432 k-points, 16-point q-mesh, 8,192-point fine k- and q-mesh): 18 min on 16 vCPUs (Intel Xeon).", "Together these used 4.7 vCPU-hours."]}}